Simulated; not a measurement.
{"subject": "Segregation of Sn to the coincidence interface of Mo(110) with β-Si3N4(0001)", "series": ["Guests at the coincidence interface of Mo(110) with β-Si3N4(0001), in which the guest changes", "Sn at the interfaces of Mo (bcc), in which the other material or the faces that meet changes"], "method": "Plane-wave PAW r²SCAN, at a cutoff of 510 eV, with no spin–orbit coupling, zero-point energy or entropy. The periodic cell has 202 sites and one guest for every 1.05 nm² of the interface, 7.7 Å from its images. Its size is fixed, and its second interface, whose atoms are held, is 13.0 Å away across the Mo. The learned potential PET-MAD proposed forms at the interface from 45 starts. r²SCAN relaxed 7 of those forms, mostly the likeliest to be lowest. The perfect crystal, in a cell of 128 sites, was searched likewise. The starts had the guest both on sites and in holes, and an atom that it replaces goes to the perfect crystal. A guest beside a vacancy wasn't tried, and a large one may lie lower there. Nor was it tried on the sites of the Si3N4 or inside that, where it may lie lower. Relaxations ran to 0.015 eV/Å, looser than the program's default, on 3 k-points with a Gaussian smearing of 0.25 eV. Each energy is a single point on 24 k-points, at a smearing of 0.15 eV, with a search for lower electronic states, extrapolated to no smearing. In those the program solves a few k-points and interpolates to the rest, which isn't its default, and the search's trials take a coarser mesh. The other cells' meshes are about as dense. The other methods are such single points on r²SCAN's lowest structures, scaled to their own volume of Mo: PBEsol (480 eV, lengths × 0.9932) and RPBE (480 eV, lengths × 1.008). Neighbours are an element's atoms up to 1.25 times as far as its nearest. A segregation energy is a form's energy less that of the guest's lowest form in the perfect crystal, so a negative one means that the interface binds it. Whether the guest would dissolve or precipitate isn't tested.", "known_errors": "In our tests on 6 cases at interfaces, twice the area moved the lowest segregation energy by 0.04 eV on average (8% of the mean size, and at most 0.11 eV), and the change in the work of separation by 0.07 eV on average (8% of the mean size, and at most 0.18 eV). Harder searches on other potentials found a form over 0.05 eV lower, in the bulk or at the interface, in none of 20 random cases, and on the faces in 4 of 20. None of those tests had a compound wire or SiO2. ", "lab_check": "Too few measurements could be compared to pass or fail our segregation energies at interfaces. Against the only one, a loosely measured enthalpy at Al's interface with Al₂O₃, r²SCAN bound the guest too weakly, by 57% of the measured size.", "clean_interface": {"method": "r²SCAN", "surface_cells_of_wire_and_partner": [15, 2], "angle_between_their_shortest_lattice_vectors_deg": 19.5, "wire_strain_percent": 0, "partner_principal_strains_percent": [3.6, 1.5], "wire_thickness_A": 13.0, "partner_thickness_A": 12.1, "wire_atoms_in_a_full_layer": 15, "wire_atoms_added_at_the_interface": 0, "wires_outer_layers": [{"atoms": 15, "spacing_from_the_partners_first_layer_A": 1.93}], "pairs_across_the_interface": {"Mo-N": {"shortest_A": 2.11, "within_2.7_A": {"pairs_per_nm2": 15.2, "mean_A": 2.3}}, "Mo-Si": {"shortest_A": 2.39, "within_3.18_A": {"pairs_per_nm2": 18.0, "mean_A": 2.68}}}, "work_of_separation_J_m2": 3.3, "parted_face": "The faces keep the interface's own arrangement or number of atoms, so they aren't both perfect.", "work_of_adhesion_against_a_perfect_face_J_m2": 3.16, "work_of_parting_one_layer_within_the_wire_J_m2": 5.85, "found_by": "learned potentials' searches over translations and the number of the wire's atoms, with the lowest forms relaxed in r²SCAN. The orientation and termination were chosen, and the interface was kept sharp."}, "in_the_perfect_crystal": [{"form": "in place of Mo", "r²SCAN": {"site_without_the_guest": {"neighbours": "14 Mo at a mean 2.91 Å", "Voronoi_volume_A3": 15.6}, "guest_to_neighbours_A": {"Mo": [2.8, 2.8, 2.8, 2.8, 2.8, 2.8, 2.8, 2.8, 3.14, 3.14, 3.14, 3.14, 3.14, 3.14]}, "guest_Voronoi_volume_A3": 16.5, "largest_move_of_the_host_A": 0.07, "guest_Bader_charge_e": -0.22}}], "at_the_interface": [{"form": "in place of Mo, 0.9 Å from the plane (the roomiest site)", "such_places_per_nm2": 0.95, "r²SCAN": {"site_without_the_guest": {"neighbours": "9 Mo at a mean 2.86 Å, 1 N at a mean 2.64 Å and 4 Si at a mean 3.57 Å", "Voronoi_volume_A3": 16.9}, "guest_to_neighbours_A": {"Mo": [2.71, 2.77, 2.8, 2.8, 2.86, 2.9, 3.12, 3.17, 3.2, 3.26], "N": [2.98, 3.34, 3.35], "Si": [3.29, 3.62, 3.7, 3.99, 4.05]}, "guest_Voronoi_volume_A3": 18.5, "largest_move_of_the_host_A": 0.32, "guest_Bader_charge_e": -0.02, "segregation_energy_eV": -1.11}}, {"form": "in place of Mo, 0.9 Å from the plane", "such_places_per_nm2": 0.95, "r²SCAN": {"site_without_the_guest": {"neighbours": "1 N at a mean 2.41 Å, 10 Mo at a mean 2.90 Å and 1 Si at a mean 2.70 Å", "Voronoi_volume_A3": 15.9}, "guest_to_neighbours_A": {"Mo": [2.79, 2.79, 2.79, 2.83, 2.84, 2.84, 3.02, 3.06, 3.2, 3.23], "Si": [2.83], "N": [2.85, 3.28, 3.44]}, "guest_Voronoi_volume_A3": 17.5, "largest_move_of_the_host_A": 0.37, "guest_Bader_charge_e": -0.03, "segregation_energy_eV": -0.41}}, {"form": "in place of Mo, 0.8 Å from the plane", "such_places_per_nm2": 0.95, "r²SCAN": {"site_without_the_guest": {"neighbours": "1 N at a mean 2.12 Å and 10 Mo at a mean 2.93 Å", "Voronoi_volume_A3": 15.9}, "guest_to_neighbours_A": {"N": [2.48], "Mo": [2.75, 2.78, 2.82, 2.84, 2.85, 2.88, 2.97, 3.16, 3.23, 3.27], "Si": [3.31, 3.41, 3.76, 3.9, 4.0]}, "guest_Voronoi_volume_A3": 17.3, "largest_move_of_the_host_A": 0.27, "guest_Bader_charge_e": 0.15, "segregation_energy_eV": -0.39}}, {"form": "in place of Mo, 1.2 Å from the plane", "such_places_per_nm2": 0.95, "r²SCAN": {"site_without_the_guest": {"neighbours": "1 Si at a mean 2.48 Å, 9 Mo at a mean 2.79 Å and 5 N at a mean 3.40 Å", "Voronoi_volume_A3": 15.3}, "guest_to_neighbours_A": {"Si": [2.53], "Mo": [2.73, 2.75, 2.77, 2.8, 2.87, 2.88, 3.02, 3.05, 3.15, 3.29], "N": [3.02, 3.22, 3.36, 3.46, 3.51]}, "guest_Voronoi_volume_A3": 16.9, "largest_move_of_the_host_A": 0.2, "guest_Bader_charge_e": -0.31, "segregation_energy_eV": -0.29}}, {"form": "in place of Mo, 1.1 Å from the plane", "such_places_per_nm2": 0.95, "r²SCAN": {"site_without_the_guest": {"neighbours": "1 Si at a mean 2.39 Å, 1 N at a mean 2.48 Å and 10 Mo at a mean 2.86 Å", "Voronoi_volume_A3": 15.3}, "guest_to_neighbours_A": {"Si": [2.51], "Mo": [2.68, 2.7, 2.8, 2.82, 2.82, 2.89, 2.92, 3.07, 3.13, 3.29], "N": [2.85]}, "guest_Voronoi_volume_A3": 17.1, "largest_move_of_the_host_A": 0.26, "guest_Bader_charge_e": -0.19, "segregation_energy_eV": -0.22}}, {"form": "in place of Mo, 3.1 Å from the plane", "such_places_per_nm2": 0.95, "r²SCAN": {"site_without_the_guest": {"neighbours": "14 Mo at a mean 2.93 Å", "Voronoi_volume_A3": 16.0}, "guest_to_neighbours_A": {"Mo": [2.77, 2.78, 2.79, 2.8, 2.83, 2.85, 2.86, 2.91, 3.13, 3.14, 3.16, 3.16, 3.18, 3.22]}, "guest_Voronoi_volume_A3": 16.9, "largest_move_of_the_host_A": 0.11, "guest_Bader_charge_e": -0.25, "segregation_energy_eV": 0.08}}, {"form": "in place of Mo, 0.8 Å from the plane (the tightest site)", "such_places_per_nm2": 0.95, "r²SCAN": {"site_without_the_guest": {"neighbours": "2 N at a mean 2.15 Å, 2 Si at a mean 2.77 Å and 9 Mo at a mean 2.90 Å", "Voronoi_volume_A3": 13.9}, "guest_to_neighbours_A": {"N": [2.27], "Si": [2.7, 3.1], "Mo": [2.73, 2.76, 2.77, 2.78, 2.8, 2.84, 2.99, 3.1, 3.12, 3.39]}, "guest_Voronoi_volume_A3": 15.7, "largest_move_of_the_host_A": 0.61, "guest_Bader_charge_e": 0.29, "segregation_energy_eV": 0.94}}], "lowest_form": {"segregation_energy_eV": {"r²SCAN": -1.11, "PBEsol": -1.03, "RPBE": -1.11}, "agreement": "The methods agree on the sign. In r²SCAN, PBEsol and RPBE the interface binds the guest. They span 0.08 eV, or 7% of the largest."}, "cohesion": {"method": "The cell is parted between its two materials by 13 Å of vacuum, with a dipole correction, and relaxed. The change in the work of separation is the guest's energy on the faces less that in its lowest form at the interface (Rice and Wang's measure), so a positive one strengthens it and a negative one embrittles it. This is ideal brittle parting, with no plasticity, and it matters only as far as the guest gathers there. r²SCAN relaxed 5 of the potential's forms on the faces. The two materials stay joined at the cell's second interface.", "lab_check": "This sort missed its lab check, of the sign of a guest's effect on adhesion. With the guest in the lowest form that counted on either face, r²SCAN (in some cases r²SCAN+rVV10) had the right sign in 12 of 13 cases where it lowers a measured adhesion, and in 6 of 11 where it raises one (3 of 11 before we found values on oxides' faces unsound, and stopped counting them). With the guest kept on the wire's face those were 9 of 13 and 9 of 11. Most of the measurements are loose, and a bare face can be far more reactive than a real one.", "doubts": ["Some of these results are doubtful; see the notes after them."], "with_the_guest_on_the_face_of_the_wire": {"form": "in place of Mo, 0.5 Å beyond the outermost plane of the face of Mo", "r²SCAN": {"site_without_the_guest": {"neighbours": "10 Mo at a mean 2.87 Å"}, "guest_off_that_site_A": 0.51, "guest_to_neighbours_A": {"Mo": [2.87, 2.87, 2.87, 2.88, 3.09, 3.09, 3.13, 3.13, 3.43, 3.44]}, "largest_move_of_the_host_A": 0.12, "guest_Bader_charge_e": -0.31, "change_in_work_function_eV": 0.0, "segregation_energy_eV": -2.45}, "change_in_work_of_separation_eV_per_guest": {"r²SCAN": -1.33, "PBEsol": -1.37, "RPBE": -1.24}}, "with_the_guest_on_the_face_of_the_other_material": {"form": "added, 1.0 Å beyond the outermost plane of the face of Si3N4", "r²SCAN": {"guest_to_neighbours_A": {"N": [2.2, 2.61], "Si": [2.78, 3.45]}, "largest_move_of_the_host_A": 0.55, "guest_Bader_charge_e": 0.9, "change_in_work_function_eV": -0.58}}, "notes_on_the_results": {"doubts": ["So its faces are metastable, and the value of a guest that disturbs them is unsure by up to about 0.9 eV.", "The bare Si3N4 is rough and soft. "]}}, "structure": {"about": "The lowest form at the interface, relaxed in r²SCAN, in Å, from the guest outwards. The interface is normal to z.", "cell": [[0.0, 7.718, 0.0], [-13.643, 0.0, 0.0], [-1.589, -1.195, 25.086]], "atoms": "Sn 0.00 0.00 0.00; Mo -2.70 0.07 -0.23; Mo 2.77 -0.07 -0.03; Mo -0.96 2.62 -0.27; Mo 0.88 -2.66 -0.11; Mo -0.94 -1.29 -2.37; Mo 0.91 1.34 -2.41; N 2.23 0.06 1.97; Mo -1.83 -2.52 -0.09; Mo 1.79 -1.23 -2.31; Mo 1.82 2.61 -0.23; Mo -1.84 1.32 -2.35; Si 0.14 2.68 1.90; N -0.23 -0.95 3.20; N -2.59 0.14 2.12; Si -1.35 0.39 3.34; Si 1.53 -0.78 3.28; N -0.43 -3.35 1.74; N -0.38 1.84 3.33; N 1.90 2.79 2.01; Si 3.14 1.51 1.96; Si -3.22 -1.51 1.93; Si -0.93 -2.57 3.23; Mo 3.65 -2.49 -0.16; Si -3.89 1.26 1.81; Mo 3.63 1.32 -2.31; Mo -3.62 2.67 -0.14; Mo -3.69 -1.22 -2.30; Mo -0.02 0.06 -4.57; Mo -0.03 3.92 -2.37; Si 2.55 -3.28 1.94; N 2.16 -2.40 3.38; N -2.68 -2.37 3.33; N 2.00 0.04 4.75; Mo 4.51 -1.21 -2.36; Mo 0.91 -2.52 -4.56; Mo 2.73 3.91 -2.32; Mo 2.72 0.05 -4.56; Mo -4.61 1.38 -2.27; Mo 4.56 2.73 -0.02; Mo -2.76 0.07 -4.55; N -2.34 0.45 4.78; Mo -4.66 -2.61 0.07; N -4.93 -1.23 1.71; Mo -0.94 2.65 -4.57; Mo -2.79 3.97 -2.32; Mo 5.40 0.13 0.00; Mo -5.44 0.12 0.00; Si 0.23 2.67 4.75; Mo -1.85 -2.50 -4.56; N 4.13 1.48 3.38; Mo 1.81 2.63 -4.55; N -0.49 -3.44 4.69; N 4.28 -3.55 1.80; Si 3.06 1.44 4.78; N 1.99 2.84 4.75; N -4.59 1.57 3.34; N -4.91 3.52 1.47; N -0.30 -0.98 6.15; Si -4.10 0.62 4.71; Mo 3.63 -2.50 -4.54; Si -1.35 0.44 6.20; Si 2.70 -3.26 4.77; Mo -3.66 2.64 -4.53; Si 1.47 -0.80 6.17; Si -3.77 -2.40 4.67; N -0.28 1.85 6.20; N 6.41 0.31 1.85; Si -1.02 -2.59 6.12; N -4.83 -0.98 4.63; Mo 6.31 -2.46 -0.28; Si 5.86 1.24 3.22; Mo 6.32 1.34 -2.23; Mo -6.39 -1.20 -2.28; Mo -4.58 -2.49 -4.54; Mo 4.54 2.64 -4.52; Mo -6.37 2.76 0.10; Mo -0.93 -1.23 -6.78; Mo 0.89 1.35 -6.77; Si -5.38 3.11 3.15; N 2.22 -2.39 6.20; Si -6.68 -1.36 1.85; Mo 5.43 3.88 -2.34; Mo 5.46 0.08 -4.52; Mo -5.48 0.09 -4.51; Mo -5.49 3.90 -2.29; Mo 1.81 -1.23 -6.78; Si 5.38 -3.47 3.18; Mo -1.83 1.35 -6.78; N -2.79 -2.45 6.13; N 4.46 -3.43 4.70; N 4.05 1.42 6.21; N 6.46 -2.10 3.32; N -4.87 -3.78 4.62; N 6.51 2.88 3.05; Mo 3.63 1.36 -6.74; Mo -3.65 -1.20 -6.76; Mo -0.01 3.92 -6.77; N -4.60 1.47 6.16; N 1.98 0.04 7.61; N 6.33 0.41 4.69; N -2.35 0.48 7.62; Si 0.24 2.70 7.63; Si -6.60 -1.20 4.70; Mo 6.36 -2.49 -4.54; Mo 4.55 -1.22 -6.75; Mo -6.38 2.65 -4.53; Mo -4.56 1.37 -6.76; Mo 2.71 3.94 -6.79; Mo -2.75 3.94 -6.79; N -0.52 -3.43 7.56; Si 3.05 1.45 7.65; N 2.00 2.87 7.67; Si 5.81 1.25 6.13; Si -5.36 3.07 6.08; Si -4.12 0.61 7.62; Si 2.72 -3.24 7.64; Si -3.79 -2.42 7.56; Si 5.47 -3.43 6.12; Mo -0.01 0.02 -8.98; N -4.83 -1.00 7.58; N -0.30 -0.94 9.06; Si -1.35 0.48 9.05; Si 1.47 -0.79 9.05; N -0.28 1.88 9.08; Mo 2.76 0.03 -8.92; Mo -6.37 -1.20 -6.76; Mo 6.35 1.36 -6.75; Si -1.02 -2.55 8.97; N 4.49 -3.41 7.57; Mo -0.91 2.63 -9.02; Mo -2.75 0.09 -9.06; Mo 0.91 -2.53 -9.09; Mo -1.84 -2.50 -8.96; Mo 1.82 2.66 -8.98; Mo -5.47 3.94 -6.76; Mo 5.45 3.95 -6.77; N -7.10 -2.03 6.15; N 2.22 -2.39 9.07; N -2.79 -2.42 8.99; N -4.84 -3.84 7.54; N -7.12 2.87 6.08; N 6.29 0.39 7.57; N 4.05 1.44 9.08; Mo -3.65 2.65 -8.99; Mo 3.66 -2.49 -9.06; Si -6.59 -1.20 7.60; N -4.64 1.43 9.07; Mo -4.55 -2.44 -9.01; Mo 4.57 2.72 -8.94; Mo 5.47 0.08 -8.94; Mo -5.46 0.13 -8.98; N 2.02 0.08 10.44; N -2.38 0.53 10.46; Si 5.80 1.23 9.01; Si 0.23 2.75 10.53; Si -5.36 3.03 8.99; N -0.45 -3.38 10.37; Mo 0.85 1.17 -10.99; Si 5.47 -3.45 9.01; Si 3.09 1.46 10.57; N 2.00 2.86 10.67; Mo 6.36 -2.45 -8.99; Si 2.67 -3.23 10.55; Si -4.15 0.59 10.56; Si -3.76 -2.42 10.46; Mo -1.06 -1.31 -11.26; Mo -1.82 1.45 -11.24; Mo 1.93 -1.19 -11.26; Mo 3.65 1.38 -10.93; N -4.83 -1.03 10.56; N -7.08 -2.06 9.03; N -7.12 2.85 9.02; N 4.44 -3.42 10.43; Mo 7.26 2.67 -8.98; Mo 0.03 3.96 -11.24; Mo -3.72 -1.23 -11.27; N -0.26 -0.85 11.94; Si -1.41 0.61 11.88; Si 1.54 -0.67 11.93; Si -0.98 -2.51 11.77; Mo -2.66 3.90 -11.12; N -4.79 -3.85 10.41; N -0.42 2.05 11.98; Mo -4.54 1.48 -11.26; Mo 2.66 3.72 -11.36; Mo 4.65 -1.23 -11.29; N -2.68 -2.36 11.77; N 2.08 -2.34 11.92; Si -6.58 -1.26 10.52; N -7.33 0.32 10.41; N 4.17 1.46 11.96; Mo 6.33 1.45 -11.17; Mo -5.52 4.01 -11.06; N -4.68 1.36 12.08; Mo 5.40 3.93 -11.28; Si 5.90 1.17 11.85; Si -5.35 3.09 11.85; Mo 7.27 -0.98 -11.19; Si 5.45 -3.54 11.84; N -7.02 -2.21 11.91; N -7.08 2.80 11.77"}, "run_times": ["relaxations with the learned potential PET-MAD, which propose the guest's sites, 3 runs (128 to 202 atoms): 94 to 342 s each on 16 vCPUs (AMD EPYC, Intel Xeon).", "r²SCAN relaxation, 14 runs (128 to 202 atoms): 151 to 1,952 s each on 8 vCPUs (AMD EPYC, Intel Xeon).", "r²SCAN single point, with a search for lower electronic states, in the DFT code, 2 runs (128 to 202 atoms): 35 to 65 s each on one H200.", "r²SCAN single point, with a search for lower electronic states, in the DFT code (128 atoms): 487 s on 16 vCPUs (Intel Xeon).", "PBEsol stresses of the perfect crystal, for its lattice, in the DFT code (1 atoms): 5 s on 16 vCPUs (AMD EPYC).", "PBEsol single point, with a search for lower electronic states, in the DFT code, 6 runs (128 to 203 atoms): 24 to 34 s each on one H100.", "PBEsol single point, with a search for lower electronic states, in the DFT code (128 atoms): 269 s on 16 vCPUs (AMD EPYC).", "RPBE stresses of the perfect crystal, for its lattice, in the DFT code (1 atoms): 4 s on 16 vCPUs (AMD EPYC).", "RPBE single point, with a search for lower electronic states, in the DFT code, 4 runs (128 to 203 atoms): 21 to 45 s each on one H100.", "RPBE single point, with a search for lower electronic states, in the DFT code (128 atoms): 164 s on 16 vCPUs (AMD EPYC).", "r²SCAN single point, with a search for lower electronic states, in the DFT code, 10 runs (202 to 203 atoms): 47 to 78 s each on one H100.", "RPBE single point, with a search for lower electronic states, in the DFT code, 2 runs (202 atoms): 27 to 33 s each on one H200.", "r²SCAN relaxation (202 atoms): 18 s on one H200.", "r²SCAN relaxation, 7 runs (202 to 203 atoms): 18 to 34 s each on one H100."]}